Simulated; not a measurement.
{"material": "amorphous SiO₂/largely crystalline HfO₂ with an oxide layer of 50% Sr and 50% Zr, at 10.9×10¹⁴ cations/cm²", "family": "thinner and thicker dipole layers between amorphous silica and largely crystalline hafnia", "design": {"dopant": "Zr", "codopant": "Sr", "share": 50, "cations": 12}, "added_cations_1e14_per_cm2": {"Sr": 5.44, "Zr": 5.44}, "method": "Learned potentials made this structure. NEP89 quenched the two films, and PET-MAD relaxed them, and then, with every mass set to 25 u, melted the middle of the stack at 5000 K, held it at 3200 K for 4.5 ps, cooled it to 1400 K in 9 ps and then to 100 K, and relaxed it. r²SCAN at 500 eV (PAW, Γ point, dipole correction) then relaxed it for up to 12 steps, towards 0.12 eV/Å. Atoms tagged 0 stayed where the potentials put them, and those tagged 2 moved as one body. The undoped stacks' and crystalline oxides' values were calculated beforehand in the DFT code, with the same PAW files. A threshold shift is the vacuum step of a blank, which is the same stack with a layer of HfO₂, less this stack's. The blank's layer has as many cations as this one. What HSE06 adds to the blank is taken from a blank with eight. No cell was tested for whether bonds still join the silica to the hafnia.", "check_against_measurements": "At this dose the method failed its check. With La, Al and Y, mean shifts from the blank were 0.37 V off, where predicting no shift gives 0.29, though the three came out in the measured order. From the stack with no layer, which wasn't the check's zero, they were 0.20 V off. The measured values were interpolated or scaled from other doses, and the other elements and quantities are unchecked at this one. Measured with Sr alone, in other stacks: the most negative of five caps of unknown dose (Kirsch et al., Applied Physics Letters, 2008), whose shifts were 0.25 to 0.6 V in size (Sivasubramani et al., VLSI Symposium 2007). No measured shift was compared for Zr.", "limits": "There is no silicon channel, gate metal or fixed charge, and the layer was put at the interface by hand. The potentials have no explicit long-range electrostatics. PET-MAD's energies favour large dipoles more than r²SCAN's do, so it probably exaggerates differences between layers. The slab's free faces can set its gap. The melt's height is fixed by an assumed volume for each oxide, which the added thickness mostly repeats.", "note": "This is one small glass. Its step scatters from glass to glass by 0.6 to 1.2 V, depending on the layer, so only the mean of many is a prediction. A state's shares are as the DFT code divides it among the atoms, and another division would give other shares.", "zero_of_the_shifts": "The blank only adds HfO₂ to HfO₂, which should shift nothing, yet its vacuum step lies 0.41 ± 0.05 V from that of the stack with no layer, for an unknown cause. So the zero of these shifts is unsure by about that much, and those from the blank were mostly more negative than the measured ones.", "threshold_shift_of_all_cells_V": {"mean": -0.906, "standard_error": 0.074, "cells": 127, "mean_from_the_stack_with_no_layer": -0.501}, "r2SCAN": {"vacuum_step_hafnia_less_silica_eV": -0.27, "slab_gap_eV": 3.956, "highest_filled_state_shares": {"O": 0.95, "Si": 0.0, "Hf": 0.04, "Zr": 0.0, "Sr": 0.0}, "lowest_empty_state_shares": {"O": 0.57, "Si": 0.09, "Hf": 0.01, "Zr": 0.05, "Sr": 0.28}, "threshold_shift_V": -1.386, "largest_force_left_eV_per_angstrom": 0.109, "dopants": {"Sr": {"effective_coordination_number": 5.14, "oxygen_bond_angstrom": 2.523, "share_of_its_oxygens_on_Si": 0.27, "share_of_its_oxygens_on_Hf": 0.38}, "Zr": {"effective_coordination_number": 4.88, "oxygen_bond_angstrom": 2.061, "share_of_its_oxygens_on_Si": 0.14, "share_of_its_oxygens_on_Hf": 0.45}}, "Si_O_Si_bridges": 44, "oxygens_on_one_Si": 7, "O_O_bonds": 0}, "structure_from_the_learned_potentials": {"cell_angstrom": [10.5, 10.5, 31.0], "elements": "O Si O O Si O O O O O O O Si Si O O Si Si O O Si O O O O O O Si Si O Si Si O Si Si Si O Si O O O Si Si O O O O O Si Si O O Si Si O O O O O O Si O O O O Si O O O O Si O O O O Hf O O Hf O O O O O O O Hf O O O O O O Hf O O O O Hf O O O Hf Hf O O Hf Hf O O O O O O O O Hf O Hf O Hf Hf O Hf O Hf O Hf O Hf Hf O Hf O O Hf O Hf Hf O O Hf O Hf O Zr O O Zr Sr O O Sr Zr O O Zr O Sr O O O Sr O O Zr Sr O O O Zr O O Sr", "tags": "111010100010011100000100100111111011000101011111000100100001010010110010122222112211112221212122112212111122211111121222122221212111212122211211111111111111111111111111111111", "positions_angstrom": [[3.934, 4.296, 10.676], [1.83, 7.386, 12.003], [0.154, 1.75, 11.325], [10.174, 3.996, 5.495], [7.066, 1.264, 11.948], [6.128, 1.006, 5.972], [7.569, 1.517, 10.381], [4.032, 7.667, 8.596], [0.287, 7.834, 7.81], [8.171, 8.088, 8.16], [6.348, 10.343, 11.759], [9.475, 1.37, 5.886], [5.433, 10.312, 6.867], [3.729, 3.178, 9.481], [9.875, 8.725, 10.115], [0.357, 1.41, 13.97], [9.619, 8.668, 8.56], [2.504, 10.096, 7.128], [2.319, 4.42, 5.873], [2.261, 8.677, 6.326], [0.765, 8.012, 6.266], [7.008, 6.96, 10.276], [1.303, 0.606, 6.756], [10.314, 9.224, 5.655], [8.259, 8.468, 12.104], [5.412, 8.695, 6.549], [7.575, 3.194, 5.796], [3.153, 4.477, 12.06], [5.142, 9.351, 12.173], [6.728, 4.232, 14.328], [7.207, 7.244, 11.865], [10.025, 1.046, 12.679], [10.415, 4.041, 10.026], [4.936, 7.294, 7.292], [5.531, 3.295, 13.791], [0.975, 3.01, 10.713], [6.409, 2.52, 8.099], [6.594, 1.3, 9.16], [6.242, 6.45, 7.739], [2.199, 2.543, 9.734], [8.523, 5.543, 8.718], [9.801, 8.598, 11.707], [10.264, 0.127, 6.54], [10.388, 9.952, 12.375], [4.194, 4.121, 13.25], [2.341, 8.405, 13.103], [7.736, 6.069, 12.769], [5.732, 7.82, 12.383], [9.132, 2.937, 6.203], [0.816, 5.0, 6.127], [6.099, 10.469, 8.35], [2.172, 7.779, 10.456], [6.217, 2.586, 6.474], [9.75, 4.507, 8.592], [2.658, 6.002, 12.371], [9.269, 3.171, 7.807], [0.504, 5.069, 7.725], [4.152, 6.164, 6.415], [0.719, 6.55, 5.562], [4.134, 9.362, 10.857], [3.755, 4.588, 6.646], [4.036, 2.47, 20.038], [2.544, 9.824, 8.72], [3.454, 4.271, 8.21], [0.202, 7.299, 12.1], [7.463, 6.754, 8.732], [4.831, 1.976, 9.712], [8.423, 1.247, 12.8], [3.888, 0.28, 6.726], [4.923, 3.544, 6.147], [3.255, 8.66, 9.636], [9.679, 10.195, 8.002], [2.342, 1.063, 16.596], [2.729, 2.422, 23.485], [0.003, 2.414, 23.68], [4.133, 7.663, 23.975], [2.761, 0.665, 25.436], [8.012, 0.666, 25.437], [10.247, 4.385, 19.938], [6.556, 7.684, 21.6], [10.497, 5.91, 23.684], [8.007, 4.165, 25.451], [1.577, 1.945, 19.43], [6.34, 9.345, 19.714], [1.314, 0.672, 21.615], [4.977, 4.005, 18.109], [9.38, 4.161, 23.976], [2.757, 4.162, 25.446], [0.322, 0.659, 25.495], [1.331, 4.035, 21.282], [2.72, 5.908, 23.488], [6.27, 5.958, 19.835], [7.97, 5.908, 23.49], [7.661, 5.925, 21.393], [7.979, 2.424, 23.49], [0.003, 9.409, 23.676], [6.58, 0.633, 21.652], [3.83, 7.585, 21.762], [1.47, 2.413, 25.068], [8.009, 7.661, 25.441], [1.04, 6.034, 19.804], [5.568, 7.668, 25.505], [5.058, 7.704, 20.029], [10.43, 0.642, 20.06], [6.805, 1.867, 19.539], [9.1, 4.214, 21.788], [4.133, 4.165, 23.975], [6.721, 2.416, 25.072], [5.249, 9.413, 23.684], [9.013, 9.468, 19.853], [9.153, 0.672, 21.793], [4.802, 7.429, 17.995], [9.329, 2.448, 19.879], [6.614, 4.008, 21.436], [4.687, 0.973, 18.102], [0.318, 7.662, 25.5], [5.087, 4.285, 20.171], [5.573, 0.665, 25.498], [9.385, 7.659, 23.972], [5.566, 4.165, 25.504], [7.671, 9.398, 21.389], [4.138, 0.666, 23.972], [2.757, 7.661, 25.443], [6.717, 5.914, 25.076], [5.254, 2.417, 23.683], [7.839, 2.326, 21.337], [5.246, 5.916, 23.689], [2.453, 9.414, 21.378], [2.727, 9.412, 23.487], [2.392, 5.913, 21.368], [10.344, 7.712, 20.13], [9.96, 0.705, 17.931], [1.469, 9.409, 25.068], [10.222, 4.498, 17.923], [7.979, 9.412, 23.488], [2.495, 2.351, 21.37], [0.315, 4.16, 25.502], [9.39, 0.661, 23.97], [6.719, 9.413, 25.07], [1.309, 7.702, 21.629], [10.104, 4.738, 15.149], [1.465, 5.909, 25.072], [9.093, 7.681, 21.829], [5.149, 0.555, 20.071], [7.715, 2.627, 16.744], [7.957, 1.112, 17.96], [8.972, 6.024, 19.883], [2.39, 4.051, 17.322], [0.197, 6.079, 16.768], [1.178, 9.469, 17.292], [4.546, 9.828, 13.581], [6.034, 2.33, 12.563], [2.358, 0.283, 13.037], [3.612, 5.78, 17.516], [3.86, 0.636, 21.81], [3.692, 5.818, 19.768], [6.225, 4.026, 16.465], [3.839, 4.259, 21.848], [3.964, 7.015, 14.333], [7.446, 5.582, 16.468], [7.225, 10.141, 16.949], [5.127, 2.512, 15.145], [0.191, 2.609, 16.23], [2.106, 6.842, 16.508], [1.781, 3.603, 12.03], [3.07, 2.266, 17.995], [7.665, 7.823, 17.673], [9.334, 7.184, 15.556], [4.693, 5.442, 15.908], [10.186, 7.607, 18.028], [8.445, 5.651, 14.681], [3.798, 9.413, 19.893], [1.089, 9.409, 19.724], [5.139, 0.232, 15.952]]}, "structure_after_r2SCAN": {"cell_angstrom": [10.5, 10.5, 31.0], "elements": "O Si O O Si O O O O O O O Si Si O O Si Si O O Si O O O O O O Si Si O Si Si O Si Si Si O Si O O O Si Si O O O O O Si Si O O Si Si O O O O O O Si O O O O Si O O O O Si O O O O Hf O O Hf O O O O O O O Hf O O O O O O Hf O O O O Hf O O O Hf Hf O O Hf Hf O O O O O O O O Hf O Hf O Hf Hf O Hf O Hf O Hf O Hf Hf O Hf O O Hf O Hf Hf O O Hf O Hf O Zr O O Zr Sr O O Sr Zr O O Zr O Sr O O O Sr O O Zr Sr O O O Zr O O Sr", "tags": "111010100010011100000100100111111011000101011111000100100001010010110010122222112211112221212122112212111122211111121222122221212111212122211211111111111111111111111111111111", "positions_angstrom": [[3.938, 4.268, 10.631], [1.908, 7.405, 12.067], [0.112, 1.721, 11.237], [10.174, 3.996, 5.495], [7.111, 1.13, 11.892], [6.128, 1.006, 5.972], [7.603, 1.469, 10.346], [4.032, 7.667, 8.596], [0.287, 7.834, 7.81], [8.171, 8.088, 8.16], [6.501, 10.162, 11.693], [9.475, 1.37, 5.886], [5.433, 10.312, 6.867], [3.72, 3.146, 9.455], [9.834, 8.661, 10.125], [0.356, 1.402, 13.893], [9.619, 8.668, 8.56], [2.504, 10.096, 7.128], [2.319, 4.42, 5.873], [2.261, 8.677, 6.326], [0.765, 8.012, 6.266], [7.008, 6.943, 10.266], [1.303, 0.606, 6.756], [10.314, 9.224, 5.655], [8.324, 8.249, 12.196], [5.412, 8.695, 6.549], [7.575, 3.194, 5.796], [3.137, 4.446, 11.998], [5.215, 9.267, 12.118], [6.738, 3.823, 14.198], [7.209, 7.108, 11.872], [10.07, 0.986, 12.595], [10.402, 4.031, 10.012], [4.936, 7.294, 7.292], [5.437, 3.059, 13.639], [0.965, 2.971, 10.668], [6.409, 2.52, 8.099], [6.594, 1.3, 9.16], [6.242, 6.45, 7.739], [2.183, 2.535, 9.673], [8.523, 5.543, 8.718], [9.828, 8.51, 11.723], [10.264, 0.127, 6.54], [10.378, 9.886, 12.364], [4.189, 4.019, 13.157], [2.417, 8.334, 13.247], [7.616, 5.824, 12.696], [5.752, 7.717, 12.384], [9.132, 2.937, 6.203], [0.816, 5.0, 6.127], [6.099, 10.469, 8.35], [2.212, 7.836, 10.521], [6.217, 2.586, 6.474], [9.75, 4.507, 8.592], [2.724, 5.983, 12.338], [9.269, 3.171, 7.807], [0.504, 5.069, 7.725], [4.152, 6.164, 6.415], [0.719, 6.55, 5.562], [4.266, 9.308, 10.784], [3.755, 4.588, 6.646], [4.048, 2.043, 19.792], [2.544, 9.824, 8.72], [3.454, 4.271, 8.21], [0.284, 7.258, 12.119], [7.463, 6.754, 8.732], [4.828, 1.948, 9.67], [8.452, 1.2, 12.762], [3.888, 0.28, 6.726], [4.923, 3.544, 6.147], [3.28, 8.673, 9.644], [9.679, 10.195, 8.002], [2.303, 0.657, 16.27], [2.656, 2.013, 23.253], [-0.07, 2.005, 23.448], [4.06, 7.254, 23.743], [2.688, 0.256, 25.204], [7.94, 0.257, 25.204], [10.181, 4.007, 19.741], [6.49, 7.284, 21.362], [10.424, 5.501, 23.452], [7.934, 3.756, 25.219], [1.643, 1.441, 19.149], [6.297, 8.938, 19.485], [1.274, 0.29, 21.412], [4.947, 3.551, 17.913], [9.307, 3.752, 23.743], [2.684, 3.753, 25.214], [0.25, 0.25, 25.263], [1.294, 3.589, 20.997], [2.648, 5.499, 23.256], [6.206, 5.552, 19.61], [7.898, 5.499, 23.258], [7.597, 5.528, 21.161], [7.907, 2.015, 23.258], [-0.069, 9.0, 23.444], [6.509, 0.224, 21.452], [3.766, 7.176, 21.521], [1.398, 2.004, 24.836], [7.937, 7.252, 25.209], [0.966, 5.642, 19.631], [5.496, 7.259, 25.273], [4.999, 7.311, 19.796], [10.428, 0.258, 19.862], [6.853, 1.329, 19.312], [9.04, 3.838, 21.548], [4.06, 3.756, 23.743], [6.649, 2.007, 24.84], [5.177, 9.004, 23.451], [8.946, 9.144, 19.593], [9.101, 0.262, 21.567], [4.764, 7.014, 17.771], [9.346, 2.049, 19.664], [6.572, 3.575, 21.167], [4.685, 0.507, 17.818], [0.246, 7.253, 25.268], [5.022, 3.888, 19.962], [5.5, 0.256, 25.266], [9.312, 7.25, 23.74], [5.493, 3.756, 25.272], [7.614, 9.006, 21.165], [4.066, 0.258, 23.739], [2.685, 7.252, 25.21], [6.644, 5.505, 24.843], [5.181, 2.008, 23.45], [7.802, 1.9, 21.101], [5.174, 5.507, 23.457], [2.414, 9.006, 21.166], [2.655, 9.003, 23.255], [2.336, 5.509, 21.149], [10.3, 7.323, 19.925], [10.015, 0.271, 17.712], [1.397, 9.0, 24.835], [10.217, 4.133, 17.726], [7.907, 9.003, 23.256], [2.488, 1.932, 21.13], [0.243, 3.751, 25.269], [9.317, 0.252, 23.738], [6.647, 9.004, 24.837], [1.252, 7.3, 21.429], [10.146, 4.358, 14.949], [1.393, 5.5, 24.84], [9.023, 7.296, 21.586], [5.118, 0.135, 19.832], [7.427, 1.826, 16.507], [8.01, 0.411, 17.828], [8.889, 5.658, 19.631], [2.4, 3.598, 17.073], [0.2, 5.694, 16.551], [1.336, 9.011, 17.199], [4.675, 9.77, 13.53], [5.943, 2.106, 12.412], [2.45, 0.247, 13.843], [3.612, 5.338, 17.299], [3.812, 0.218, 21.569], [3.625, 5.404, 19.532], [6.224, 3.513, 16.315], [3.777, 3.839, 21.614], [4.084, 6.803, 14.306], [7.562, 4.937, 16.375], [7.375, 9.448, 16.78], [4.945, 2.229, 14.936], [0.15, 2.251, 16.178], [2.126, 6.437, 16.317], [1.747, 3.616, 11.963], [3.111, 1.825, 17.728], [7.651, 7.163, 17.541], [9.223, 6.739, 15.435], [4.778, 5.05, 15.752], [10.225, 7.22, 17.828], [8.44, 5.197, 14.518], [3.738, 9.006, 19.646], [1.041, 9.002, 19.556], [5.617, 0.004, 15.682]]}, "run_times": ["melt and quench of 2 cells with the learned potential PET-MAD, 64 runs (174 atoms): 2,868 to 5,263 s each on 4 vCPUs (AMD EPYC, Intel Xeon).", "r²SCAN relaxation, 127 runs (174 atoms): 126 to 1,047 s each on 16 vCPUs (AMD EPYC, Intel Xeon).", "HSE06 single point, 4 runs (174 atoms): 421 to 773 s each on 16 vCPUs (AMD EPYC)."]}